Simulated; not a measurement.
{"formula": "MgSc2HfO6", "space_group": "R3", "property": "elastic stiffness", "method": {"name": "r²SCAN, from the stresses under strains of about 1% with the atoms relaxed, at 0 K", "program": "dft", "known_error": "In our tests of r²SCAN on semiconductors and insulators without moments, the bulk modulus was typically 6% from the measured one (167 crystals), and the shear modulus 4%, mostly too high (57)."}, "notes": ["The constants are the independent ones, in Voigt's notation, with x along a and y in the plane of a and b.", "The first three moduli are a polycrystal's, as Hill's means of Reuss's and Voigt's bounds, and they give the sound speeds and the Debye temperature. The hydrostatic bulk modulus is a single crystal's, in the limit of zero pressure. The minimum conductivity is Cahill's estimate of what vibrations alone would carry in the same solid fully disordered, at high temperature, and isn't the crystal's.", "An elastically stable crystal can still have unstable vibrations.", "The values leave out spin–orbit coupling.", "The remaining notes are on the crystal's structure and ground state.", "The gap in r²SCAN is typically 20 to 30% too narrow, by our tests."], "structure": {"cell": {"a": 5.311, "c": 14.216}, "sites": [["Mg", "3a", 0, 0, 0], ["Sc", "3a", 0, 0, 0.2129], ["Sc", "3a", 0, 0, 0.7102], ["Hf", "3a", 0, 0, 0.5005], ["O", "9b", 0.0061, 0.3057, 0.1057], ["O", "9b", 0.0371, 0.6669, 0.2709]], "relaxed_in": "r²SCAN", "starting_structure": "a calculated one from the Alexandria database"}, "values": {"bulk_modulus_GPa": 175, "shear_modulus_GPa": 85.2, "young_modulus_GPa": 220, "poisson_ratio": 0.29, "elastically_stable": true, "elastic_constants_GPa": {"C11": 315, "C12": 146, "C13": 104, "C33": 258, "C44": 84.7, "C14": 13.4, "C15": -6.0}, "density_g_per_cm3": 5.58, "hydrostatic_bulk_modulus_GPa": 173, "bulk_modulus_bounds_GPa": [173, 177], "shear_modulus_bounds_GPa": [83.9, 86.5], "universal_anisotropy_index": 0.18, "bulk_over_shear_modulus": 2.06, "young_moduli_along_x_y_z_GPa": [229, 229, 211], "linear_compressibilities_along_x_y_z_per_TPa": [1.58, 1.58, 2.6], "longitudinal_sound_speed_km_per_s": 7.2, "transverse_sound_speed_km_per_s": 3.91, "mean_sound_speed_km_per_s": 4.36, "debye_temperature_K": 574, "minimum_lattice_thermal_conductivity_W_per_m_K": 1.6}, "ground_state": {"method": "r²SCAN", "program": "dft", "energy_above_hull_meV_per_atom": 49, "magnetic_order": "none"}, "run_times": {"this_property": ["r²SCAN relaxation in a fixed cell for the elastic constants, 4 runs (10 atoms, 196 k-points): from 19 s to 24 s (both of those: 4 steps) on 16 vCPUs (AMD EPYC), summing to 87 s."]}}